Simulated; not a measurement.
{"formula": "Sc2ZrN2", "space_group": "Immm", "property": "orbital make-up of the electronic states", "method": {"name": "r²SCAN, with Löwdin's projections of the states", "program": "our DFT code", "known_error": "In our tests on 61 crystals, our DFT code and VASP agreed within 0.05 eV on a centre and 1 point on a share nine times in ten, but another choice of orbitals often changes a share by 10 to 60% of itself, and typically moves a centre by 0.1 eV, or by 0.3 for an early metal's d and 0.7 for a metal's p."}, "notes": ["Our DFT code projects the states on free atoms' orbitals, made orthogonal by Löwdin's method, and our own script averages over energy, so counts and shares are approximate.", "A shell's centre is the mean energy of the middle 80% of its filled states, over all its element's atoms, and its marks are the means around their 10% and 90% points. Its count includes its share of the bonds, so a formally empty shell has one too.", "What a shell has below the lowest energy that is counted, as in the 2s bands of N, O and F, is left out, so its count can be short.", "Energies are from the Fermi level, and states are counted down to −12 eV. A shell may have gaps between its marks, so its centre is a mean and needn't be a level. Weight in a distant band can pull a mark far out, and the centre too.", "Densities of states are of both spins, and are converged to about 5%, except beside narrow peaks and in dips. Those at the Fermi level are averaged over about 0.1 eV, so beside a steep edge they take in its tail.", "The rest of the states lies in shells that aren't named, such as most elements' outer s, or in no orbital, as between the atoms. Most metals' empty p shells aren't projected on, so their neighbours' counts and shares take in part of that weight.", "The d shell of Sc is wide enough to take in part of the neighbours' states, so its weight in the filled states and at the Fermi level can be too high."], "values": {"filled_shells": {"Sc 3d": {"electrons_per_atom": 1.6, "centre_eV": -2.59, "lower_mark_eV": -5.2, "upper_mark_eV": -0.2}, "Zr 4d": {"electrons_per_atom": 2.7, "centre_eV": -2.44, "lower_mark_eV": -5.3, "upper_mark_eV": -0.2}, "N 2p": {"electrons_per_atom": 4.2, "centre_eV": -4.3, "lower_mark_eV": -5.5, "upper_mark_eV": -3.3}}, "states_at_the_fermi_level_per_eV_per_atom": 0.51, "mean_states_per_eV_per_atom_in_ranges_from_the_fermi_level": {"−1.5 to 0 eV": 0.43, "−0.3 to 0 eV": 0.6, "0 to 0.3 eV": 0.4, "0 to 1.5 eV": 0.46}, "shares_at_the_fermi_level_percent": {"Sc 3d": 50, "Zr 4d": 39, "N 2p": 5, "the rest": 7}, "states_at_the_fermi_level_per_eV_per_atom_of_its_element": {"Sc 3d": 0.63, "Zr 4d": 0.99, "N 2p": 0.06}}, "structure": {"cell": {"a": 3.223, "b": 4.477, "c": 9.833}, "sites": [["Sc", "4i", 0, 0, 0.3174], ["Zr", "2a", 0, 0, 0], ["N", "4j", 0.5, 0, 0.1652]], "relaxed_in": "r²SCAN", "starting_structure": "a calculated one from the Alexandria database"}, "ground_state": {"method": "r²SCAN", "program": "our DFT code", "energy_above_hull_meV_per_atom": 68, "magnetic_order": "none"}, "notes_on_the_results": {"notes": ["Within 1.5 eV of the Fermi level the density of states, per eV and atom and averaged over about 0.1 eV, is highest (0.70) at +1.15 eV. Within 1.5 eV of the Fermi level it is lowest (0.27) at the lower end of that range."]}, "run_times": {"this_property": ["Our DFT code, r²SCAN single point with density of states (5 atoms, 12×12×12 k-mesh, 21×21×21 k-mesh for the density of states): 16 s on 16 vCPUs (AMD EPYC)."]}}